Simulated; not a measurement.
{"formula": "BaP", "space_group": "P-62m", "property": "effective masses", "method": {"name": "r²SCAN+rVV10 without spin–orbit coupling or phonons, as the bare bands' conductivity masses, averaged over each edge's carriers at 300 K", "program": "The DFT code and BoltzTraP2 26.3.1", "known_error": "In our tests against HSE06 with spin–orbit coupling, r²SCAN's mean masses were 8% off for the electrons of 12 semiconductors and 13% off for the holes of nine, which were mostly too light."}, "notes": ["A carrier's mass is the harmonic mean over directions.", "The distance to the next band is the least at one k-point, among the states within 0.1 eV of the edge.", "Spin–orbit coupling splits a degenerate valence top, and can make the holes' density-of-states mass lighter."], "caution": "Some of these results are doubtful; see the notes after them.", "values": {"electron_mass_mₑ": 0.41, "electron_masses_by_direction_mₑ": {"in the ab plane": 0.87, "along c": 0.2}, "electron_density_of_states_mass_mₑ": 0.5, "effective_density_of_conduction_states_at_300_K_per_cm3": 9e+18, "conduction_bottom_at": "A", "distance_to_the_next_conduction_band_eV": 0.44, "hole_mass_mₑ": 1.9, "hole_masses_by_direction_mₑ": {"in the ab plane": 2.4, "along c": 1.3}, "hole_density_of_states_mass_mₑ": 3.7, "effective_density_of_valence_states_at_300_K_per_cm3": 1.8e+20, "valence_top_at": "A", "distance_to_the_next_valence_band_eV": 0.0}, "structure": {"cell": {"a": 8.471, "c": 6.382}, "sites": [["Ba", "3f", 0.3006, 0, 0], ["Ba", "3g", 0.6375, 0, 0.5], ["P", "2e", 0, 0, 0.3252], ["P", "4h", "1/3", "2/3", 0.1799]], "relaxed_in": "r²SCAN+rVV10", "starting_structure": "a calculated one from the Open Quantum Materials Database"}, "ground_state": {"method": "r²SCAN+rVV10", "program": "dft", "energy_above_hull_meV_per_atom": 3, "magnetic_order": "none"}, "notes_on_the_results": {"notes": ["Two bands meet at the valence top.", "HSE06 puts the valence top at Γ, so the holes' masses may differ from these.", "The remaining notes are on the crystal's structure and ground state.", "At its size, the gap in r²SCAN+rVV10 is typically 20 to 40% too narrow, by our tests, and can be under half the real one."]}, "run_times": {"this_property": ["r²SCAN+rVV10 single point with band energies (12 atoms, 80 k-points, bands at 20 k-points): 27 s on 4 vCPUs (AMD EPYC).", "r²SCAN+rVV10 single point with band energies, 5 runs (12 atoms, 80 k-points): from 17 s (bands at 49 k-points) to 32 s (bands at 320 k-points) on 16 vCPUs (AMD EPYC), summing to 2.0 min.", "BoltzTraP2, band interpolation and Boltzmann transport (12 atoms, 7 bands, 259 irreducible k-points): 11 s on 4 vCPUs (AMD EPYC).", "Together these used 35 vCPU-minutes."]}}